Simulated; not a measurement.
{"material": "amorphous Y₀.₆Nb₀.₄O₁.₁₆N₀.₅ on GaN", "family": "amorphous insulators on GaN and silicon carbide", "design": {"channel": "GaN", "host": "Y", "guest": "Nb", "share": 0.4, "nitrogen": 0.3}, "what": "one periodic stack of amorphous Y₀.₆Nb₀.₄O₁.₁₆N₀.₅ and GaN(0001), with two interfaces", "formula": "Ga120Nb16Y24H18N142O52", "method": "Quenched from the melt with the learned potential PET-MAD, and partly relaxed in r²SCAN with the channel's inner planes held. The barriers use this stack's line-up, HSE06 edges for the channel, and dielectric-dependent PBE0 edges for the vibrating glass. The channel is two mirrored halves, whose backs are capped with hydrogen and face each other across a gap.", "check_against_measurements": {"summary": "Barriers for holes were compared with 18 photoemission values from three groups, mostly of simple oxides on GaN. A change of insulator within one group's values was 0.63 eV off, against 1.03 eV for predicting no change, but among the metal oxides alone it was hardly better than predicting no change. Barriers for electrons failed the same check (1.6 eV off, no better than no change), and oxynitrides, the interface's own dipole and the other properties are unchecked.", "properties": {"barrier for holes": {"bar": "missed, with an error in a change of 0.63 eV, where 0.5 was allowed and predicting no change gives 1.03", "least_change_taken_as_resolved": "0.65 eV"}}, "failed": {"barrier for electrons": "an error in a change of 1.63 eV, against a bar of 0.50 and 1.60 for predicting no change"}}, "known_limit": "Against 12 measured cases on GaN and SiC, ten of this method's conduction edges were within about 0.8 eV, as often high as low. MgO's was about 3 eV too low, and that of an oxide of Al and Ti 1.5 eV too high. So a change in the barrier for electrons between insulators was no better than predicting none.", "caveats": ["By our own rule, a cell is partly crystallised if its cations' strongest Bragg peak is over half a perfect crystal's. Glassy ones have 0.15 to 0.4 of it, and some lie between.", "The hybrid's gaps of these glasses can miss those of real films by about 2 eV either way. Silica's is 9.9 eV against a measured 8.9 (Afanas'ev and Stesmans, 2000), and MgO's barriers on GaN are 2.3 eV for holes and 0.1 for electrons, against a measured 1.2 and 2.8 (Supardan and colleagues, 2019)."], "quench_ps": 13.8, "partly_crystallised": false, "strongest_bragg_peak_of_the_cations": 0.323, "barriers_ev": {"electrons": 0.037, "holes": 0.865}, "r2scan_gap_at_one_k_point_ev": 1.647, "largest_force_left_ev_angstrom": 0.601, "structure_from_learned_potential": {"lattice_angstrom": [[9.567, 5.524, 0.0], [-9.567, 5.524, 0.0], [0.0, 0.0, 46.665]], "sites_fractional": [["Ga", 0.0075, 0.5074, 0.6019], ["Ga", 0.1638, 0.8387, 0.6028], ["Ga", 0.001, 0.0048, 0.6048], ["Ga", 0.1652, 0.3285, 0.6017], ["Ga", 0.3269, 0.6645, 0.601], ["Ga", 0.3464, 0.1731, 0.6054], ["Ga", 0.4972, 0.5145, 0.6015], ["Ga", 0.6671, 0.8573, 0.5986], ["Ga", 0.5113, 0.9936, 0.5991], ["Ga", 0.6693, 0.3371, 0.5996], ["Ga", 0.8262, 0.6615, 0.6027], ["Ga", 0.8339, 0.1789, 0.6048], ["N", 0.1682, 0.6746, 0.5876], ["N", 0.3401, 0.0014, 0.5895], ["N", 0.1731, 0.1646, 0.5888], ["N", 0.3267, 0.4997, 0.587], ["N", 0.4902, 0.8226, 0.5842], ["N", 0.505, 0.347, 0.5884], ["N", 0.6686, 0.6808, 0.5887], ["N", 0.8405, 0.0153, 0.5881], ["N", 0.669, 0.1713, 0.5867], ["N", 0.8375, 0.5031, 0.5875], ["N", 0.994, 0.8336, 0.5889], ["N", 0.0026, 0.3379, 0.5884], ["Ga", 0.1671, 0.6681, 0.5459], ["Ga", 0.3338, 0.0003, 0.5468], ["Ga", 0.1677, 0.1659, 0.5469], ["Ga", 0.3322, 0.4998, 0.5456], ["Ga", 0.4981, 0.8313, 0.5437], ["Ga", 0.4997, 0.3345, 0.5463], ["Ga", 0.6672, 0.6683, 0.5461], ["Ga", 0.8361, 0.0033, 0.5461], ["Ga", 0.6681, 0.1675, 0.5453], ["Ga", 0.8345, 0.5009, 0.5457], ["Ga", 0.9989, 0.8336, 0.5468], ["Ga", 0.0001, 0.3336, 0.5464], ["N", 0.0, 0.5, 0.5319], ["N", 0.1667, 0.8333, 0.5319], ["N", 0.0, 0.0, 0.5319], ["N", 0.1667, 0.3333, 0.5319], ["N", 0.3333, 0.6667, 0.5319], ["N", 0.3333, 0.1667, 0.5319], ["N", 0.5, 0.5, 0.5319], ["N", 0.6667, 0.8333, 0.5319], ["N", 0.5, 0.0, 0.5319], ["N", 0.6667, 0.3333, 0.5319], ["N", 0.8333, 0.6667, 0.5319], ["N", 0.8333, 0.1667, 0.5319], ["Ga", 0.0, 0.5, 0.4899], ["Ga", 0.1667, 0.8333, 0.4899], ["Ga", 0.0, 0.0, 0.4899], ["Ga", 0.1667, 0.3333, 0.4899], ["Ga", 0.3333, 0.6667, 0.4899], ["Ga", 0.3333, 0.1667, 0.4899], ["Ga", 0.5, 0.5, 0.4899], ["Ga", 0.6667, 0.8333, 0.4899], ["Ga", 0.5, 0.0, 0.4899], ["Ga", 0.6667, 0.3333, 0.4899], ["Ga", 0.8333, 0.6667, 0.4899], ["Ga", 0.8333, 0.1667, 0.4899], ["N", 0.1667, 0.6667, 0.4762], ["N", 0.3333, 1.0, 0.4762], ["N", 0.1667, 0.1667, 0.4762], ["N", 0.3333, 0.5, 0.4762], ["N", 0.5, 0.8333, 0.4762], ["N", 0.5, 0.3333, 0.4762], ["N", 0.6667, 0.6667, 0.4762], ["N", 0.8333, 1.0, 0.4762], ["N", 0.6667, 0.1667, 0.4762], ["N", 0.8333, 0.5, 0.4762], ["N", 0.0, 0.8333, 0.4762], ["N", 1.0, 0.3333, 0.4762], ["Ga", 0.1667, 0.6667, 0.4343], ["Ga", 0.3333, 1.0, 0.4343], ["Ga", 0.1667, 0.1667, 0.4343], ["Ga", 0.3333, 0.5, 0.4343], ["Ga", 0.5, 0.8333, 0.4343], ["Ga", 0.5, 0.3333, 0.4343], ["Ga", 0.6667, 0.6667, 0.4343], ["Ga", 0.8333, 1.0, 0.4343], ["Ga", 0.6667, 0.1667, 0.4343], ["Ga", 0.8333, 0.5, 0.4343], ["Ga", 0.0, 0.8333, 0.4343], ["Ga", 1.0, 0.3333, 0.4343], ["N", 0.0, 0.5, 0.4206], ["N", 0.1667, 0.8333, 0.4206], ["N", 0.0, 0.0, 0.4206], ["N", 0.1667, 0.3333, 0.4206], ["N", 0.3333, 0.6667, 0.4206], ["N", 0.3333, 0.1667, 0.4206], ["N", 0.5, 0.5, 0.4206], ["N", 0.6667, 0.8333, 0.4206], ["N", 0.5, 0.0, 0.4206], ["N", 0.6667, 0.3333, 0.4206], ["N", 0.8333, 0.6667, 0.4206], ["N", 0.8333, 0.1667, 0.4206], ["Ga", 0.0, 0.5, 0.3786], ["Ga", 0.1667, 0.8333, 0.3786], ["Ga", 0.0, 0.0, 0.3786], ["Ga", 0.1667, 0.3333, 0.3786], ["Ga", 0.3333, 0.6667, 0.3786], ["Ga", 0.3333, 0.1667, 0.3786], ["Ga", 0.5, 0.5, 0.3786], ["Ga", 0.6667, 0.8333, 0.3786], ["Ga", 0.5, 0.0, 0.3786], ["Ga", 0.6667, 0.3333, 0.3786], ["Ga", 0.8333, 0.6667, 0.3786], ["Ga", 0.8333, 0.1667, 0.3786], ["N", 0.1667, 0.6667, 0.3649], ["N", 0.3333, 1.0, 0.3649], ["N", 0.1667, 0.1667, 0.3649], ["N", 0.3333, 0.5, 0.3649], ["N", 0.5, 0.8333, 0.3649], ["N", 0.5, 0.3333, 0.3649], ["N", 0.6667, 0.6667, 0.3649], ["N", 0.8333, 1.0, 0.3649], ["N", 0.6667, 0.1667, 0.3649], ["N", 0.8333, 0.5, 0.3649], ["N", 0.0, 0.8333, 0.3649], ["N", 1.0, 0.3333, 0.3649], ["H", 0.3333, 1.0, 0.3431], ["H", 0.1667, 0.1667, 0.3431], ["H", 0.3333, 0.5, 0.3431], ["H", 0.5, 0.8333, 0.3431], ["H", 0.6667, 0.6667, 0.3431], ["H", 0.6667, 0.1667, 0.3431], ["H", 0.8333, 0.5, 0.3431], ["H", 0.0, 0.8333, 0.3431], ["H", 1.0, 0.3333, 0.3431], ["Ga", 0.9991, 0.5049, 0.9966], ["Ga", 0.1662, 0.8323, 0.0019], ["Ga", 0.9987, 0.0001, 0.9975], ["Ga", 0.1629, 0.3356, 0.0006], ["Ga", 0.3315, 0.662, 0.0031], ["Ga", 0.3321, 0.1693, 0.0078], ["Ga", 0.4993, 0.4994, 0.0022], ["Ga", 0.6603, 0.8356, 0.9998], ["Ga", 0.5043, 0.0051, 0.0003], ["Ga", 0.6682, 0.3361, 0.9975], ["Ga", 0.8307, 0.668, 0.9991], ["Ga", 0.8398, 0.1701, 0.9985], ["N", 0.1656, 0.666, 0.0143], ["N", 0.3349, 0.0021, 0.0138], ["N", 0.1634, 0.1661, 0.0141], ["N", 0.3327, 0.4975, 0.015], ["N", 0.4942, 0.8355, 0.0146], ["N", 0.5021, 0.3328, 0.0147], ["N", 0.6649, 0.6696, 0.0139], ["N", 0.8333, 0.0009, 0.0131], ["N", 0.6701, 0.17, 0.0123], ["N", 0.8315, 0.5018, 0.013], ["N", 0.9996, 0.8346, 0.0128], ["N", 0.9979, 0.3395, 0.0136], ["Ga", 0.1653, 0.6651, 0.0559], ["Ga", 0.3339, 0.9987, 0.0566], ["Ga", 0.1639, 0.1662, 0.0564], ["Ga", 0.3331, 0.4993, 0.0565], ["Ga", 0.4999, 0.8338, 0.0561], ["Ga", 0.5028, 0.3349, 0.0567], ["Ga", 0.6674, 0.6679, 0.0556], ["Ga", 0.8335, 0.0005, 0.0549], ["Ga", 0.6682, 0.1679, 0.0549], ["Ga", 0.8339, 0.5003, 0.0547], ["Ga", 0.999, 0.8335, 0.0552], ["Ga", 0.9989, 0.3347, 0.0551], ["N", 0.0, 0.5, 0.0694], ["N", 0.1667, 0.8333, 0.0694], ["N", 0.0, 0.0, 0.0694], ["N", 0.1667, 0.3333, 0.0694], ["N", 0.3333, 0.6667, 0.0694], ["N", 0.3333, 0.1667, 0.0694], ["N", 0.5, 0.5, 0.0694], ["N", 0.6667, 0.8333, 0.0694], ["N", 0.5, 0.0, 0.0694], ["N", 0.6667, 0.3333, 0.0694], ["N", 0.8333, 0.6667, 0.0694], ["N", 0.8333, 0.1667, 0.0694], ["Ga", 0.0, 0.5, 0.1113], ["Ga", 0.1667, 0.8333, 0.1113], ["Ga", 0.0, 0.0, 0.1113], ["Ga", 0.1667, 0.3333, 0.1113], ["Ga", 0.3333, 0.6667, 0.1113], ["Ga", 0.3333, 0.1667, 0.1113], ["Ga", 0.5, 0.5, 0.1113], ["Ga", 0.6667, 0.8333, 0.1113], ["Ga", 0.5, 0.0, 0.1113], ["Ga", 0.6667, 0.3333, 0.1113], ["Ga", 0.8333, 0.6667, 0.1113], ["Ga", 0.8333, 0.1667, 0.1113], ["N", 0.1667, 0.6667, 0.125], ["N", 0.3333, 1.0, 0.125], ["N", 0.1667, 0.1667, 0.125], ["N", 0.3333, 0.5, 0.125], ["N", 0.5, 0.8333, 0.125], ["N", 0.5, 0.3333, 0.125], ["N", 0.6667, 0.6667, 0.125], ["N", 0.8333, 1.0, 0.125], ["N", 0.6667, 0.1667, 0.125], ["N", 0.8333, 0.5, 0.125], ["N", 0.0, 0.8333, 0.125], ["N", 1.0, 0.3333, 0.125], ["Ga", 0.1667, 0.6667, 0.167], ["Ga", 0.3333, 1.0, 0.167], ["Ga", 0.1667, 0.1667, 0.167], ["Ga", 0.3333, 0.5, 0.167], ["Ga", 0.5, 0.8333, 0.167], ["Ga", 0.5, 0.3333, 0.167], ["Ga", 0.6667, 0.6667, 0.167], ["Ga", 0.8333, 1.0, 0.167], ["Ga", 0.6667, 0.1667, 0.167], ["Ga", 0.8333, 0.5, 0.167], ["Ga", 0.0, 0.8333, 0.167], ["Ga", 1.0, 0.3333, 0.167], ["N", 0.0, 0.5, 0.1807], ["N", 0.1667, 0.8333, 0.1807], ["N", 0.0, 0.0, 0.1807], ["N", 0.1667, 0.3333, 0.1807], ["N", 0.3333, 0.6667, 0.1807], ["N", 0.3333, 0.1667, 0.1807], ["N", 0.5, 0.5, 0.1807], ["N", 0.6667, 0.8333, 0.1807], ["N", 0.5, 0.0, 0.1807], ["N", 0.6667, 0.3333, 0.1807], ["N", 0.8333, 0.6667, 0.1807], ["N", 0.8333, 0.1667, 0.1807], ["Ga", 0.0, 0.5, 0.2226], ["Ga", 0.1667, 0.8333, 0.2226], ["Ga", 0.0, 0.0, 0.2226], ["Ga", 0.1667, 0.3333, 0.2226], ["Ga", 0.3333, 0.6667, 0.2226], ["Ga", 0.3333, 0.1667, 0.2226], ["Ga", 0.5, 0.5, 0.2226], ["Ga", 0.6667, 0.8333, 0.2226], ["Ga", 0.5, 0.0, 0.2226], ["Ga", 0.6667, 0.3333, 0.2226], ["Ga", 0.8333, 0.6667, 0.2226], ["Ga", 0.8333, 0.1667, 0.2226], ["N", 0.1667, 0.6667, 0.2363], ["N", 0.3333, 1.0, 0.2363], ["N", 0.1667, 0.1667, 0.2363], ["N", 0.3333, 0.5, 0.2363], ["N", 0.5, 0.8333, 0.2363], ["N", 0.5, 0.3333, 0.2363], ["N", 0.6667, 0.6667, 0.2363], ["N", 0.8333, 1.0, 0.2363], ["N", 0.6667, 0.1667, 0.2363], ["N", 0.8333, 0.5, 0.2363], ["N", 0.0, 0.8333, 0.2363], ["N", 1.0, 0.3333, 0.2363], ["H", 0.3333, 1.0, 0.2582], ["H", 0.1667, 0.1667, 0.2582], ["H", 0.3333, 0.5, 0.2582], ["H", 0.5, 0.8333, 0.2582], ["H", 0.6667, 0.6667, 0.2582], ["H", 0.6667, 0.1667, 0.2582], ["H", 0.8333, 0.5, 0.2582], ["H", 0.0, 0.8333, 0.2582], ["H", 1.0, 0.3333, 0.2582], ["Nb", 0.4624, 0.3559, 0.7264], ["O", 0.8607, 0.2338, 0.6442], ["O", 0.9562, 0.0185, 0.7819], ["O", 0.1336, 0.8323, 0.642], ["O", 0.5176, 0.3581, 0.8663], ["Nb", 0.6987, 0.1921, 0.7225], ["Y", 0.6864, 0.1752, 0.9347], ["O", 0.0074, 0.5513, 0.9588], ["O", 0.8016, 0.5117, 0.8464], ["O", 0.2817, 0.116, 0.8502], ["N", 0.1496, 0.329, 0.9613], ["O", 0.9187, 0.3457, 0.8034], ["Y", 0.7756, 0.8516, 0.9333], ["O", 0.0393, 0.693, 0.8765], ["O", 0.6633, 0.8951, 0.8032], ["Y", 0.8227, 0.9644, 0.8675], ["Y", 0.8661, 0.0792, 0.67], ["O", 0.6296, 0.7526, 0.7531], ["O", 0.1985, 0.2587, 0.9099], ["O", 0.3623, 0.9346, 0.6834], ["O", 0.6291, 0.8433, 0.962], ["O", 0.3985, 0.4586, 0.7468], ["Y", 0.4476, 0.1416, 0.7768], ["Y", 0.8156, 0.1138, 0.7836], ["N", 0.1339, 0.2717, 0.8303], ["Y", 0.1877, 0.7141, 0.6708], ["O", 0.3256, 0.6644, 0.6439], ["O", 0.597, 0.2598, 0.6983], ["O", 0.8531, 0.1785, 0.9584], ["N", 0.1672, 0.9044, 0.7535], ["O", 0.7557, 0.8362, 0.6853], ["Nb", 0.0346, 0.1741, 0.9373], ["Y", 0.4939, 0.1535, 0.8509], ["Y", 0.5654, 0.4197, 0.6599], ["O", 0.4481, 0.9919, 0.8123], ["Nb", 0.892, 0.7245, 0.8617], ["O", 0.6353, 0.8529, 0.8936], ["Y", 0.2179, 0.6477, 0.8716], ["N", 0.005, 0.4202, 0.8695], ["N", 0.8722, 0.3544, 0.713], ["Nb", 0.5961, 0.4832, 0.8329], ["N", 0.6105, 0.9627, 0.6328], ["Nb", 0.3065, 0.9691, 0.7204], ["N", 0.996, 0.01, 0.9569], ["N", 0.9393, 0.8639, 0.8352], ["Nb", 0.9818, 0.302, 0.8369], ["N", 0.2858, 0.7789, 0.9108], ["O", 0.6909, 0.2026, 0.7663], ["Nb", 0.5358, 0.6659, 0.8811], ["Nb", 0.0315, 0.3243, 0.7215], ["Nb", 0.4665, 0.8235, 0.8105], ["N", 0.9893, 0.0078, 0.6452], ["Nb", 0.0205, 0.7317, 0.7341], ["O", 0.7061, 0.5729, 0.7986], ["Y", 0.2815, 0.3978, 0.7885], ["O", 0.4988, 0.0083, 0.9582], ["O", 0.0586, 0.1788, 0.7022], ["N", 0.6559, 0.3387, 0.9568], ["O", 0.0386, 0.5395, 0.6411], ["N", 0.6884, 0.2354, 0.8855], ["Nb", 0.8279, 0.4167, 0.8785], ["O", 0.8885, 0.801, 0.7394], ["Y", 0.8658, 0.4282, 0.6665], ["Y", 0.2043, 0.1406, 0.6689], ["Y", 0.9419, 0.8037, 0.6649], ["O", 0.8609, 0.1398, 0.7384], ["Y", 0.0156, 0.6977, 0.9307], ["O", 0.3297, 0.5322, 0.8868], ["Y", 0.5527, 0.7755, 0.6584], ["O", 0.3317, 0.6521, 0.9621], ["O", 0.6698, 0.0592, 0.6944], ["N", 0.3255, 0.1603, 0.7261], ["Y", 0.7884, 0.7923, 0.7852], ["O", 0.2126, 0.7425, 0.7214], ["N", 0.1261, 0.3955, 0.7551], ["O", 0.79, 0.6121, 0.6424], ["O", 0.9714, 0.6486, 0.6944], ["O", 0.2749, 0.1948, 0.7843], ["N", 0.3938, 0.1881, 0.6447], ["O", 0.4733, 0.022, 0.7404], ["O", 0.1968, 0.8386, 0.962], ["Y", 0.2931, 0.309, 0.8672], ["N", 0.1842, 0.3295, 0.6426], ["Y", 0.3138, 0.6213, 0.7366], ["O", 0.8911, 0.8216, 0.8947], ["Nb", 0.6463, 0.707, 0.7158], ["O", 0.68, 0.3261, 0.6397], ["N", 0.8089, 0.6683, 0.9579], ["Y", 0.0742, 0.044, 0.7396], ["O", 0.8119, 0.5203, 0.9099], ["O", 0.8307, 0.1208, 0.8385], ["N", 0.4858, 0.5513, 0.642], ["O", 0.6324, 0.5286, 0.707], ["O", 0.3682, 0.3681, 0.6879], ["Nb", 0.6654, 0.5056, 0.9405], ["Y", 0.332, 0.4717, 0.935], ["O", 0.3575, 0.6704, 0.7854], ["Y", 0.7755, 0.4221, 0.7834], ["N", 0.4772, 0.6782, 0.7016], ["Nb", 0.3486, 0.82, 0.9467], ["O", 0.949, 0.5956, 0.7613], ["O", 0.4218, 0.4648, 0.8269], ["N", 0.4238, 0.7529, 0.847], ["O", 0.4926, 0.4714, 0.963], ["N", 0.6732, 0.662, 0.855], ["N", 0.5763, 0.5927, 0.9133], ["O", 0.1769, 0.4874, 0.697], ["Nb", 0.3052, 0.4752, 0.6639], ["O", 0.8837, 0.0775, 0.907], ["Y", 0.124, 0.0624, 0.816], ["Y", 0.5413, 0.1044, 0.6594], ["O", 0.582, 0.2978, 0.815], ["O", 0.1104, 0.939, 0.6992], ["O", 0.579, 0.3525, 0.7556]]}, "structure_after_r2scan": {"lattice_angstrom": [[9.567, 5.524, 0.0], [-9.567, 5.524, 0.0], [0.0, 0.0, 46.665]], "sites_fractional": [["Ga", 0.0058, 0.5031, 0.6019], ["Ga", 0.1642, 0.8355, 0.6016], ["Ga", 0.0032, 0.0031, 0.6046], ["Ga", 0.1661, 0.3262, 0.6033], ["Ga", 0.329, 0.6613, 0.6009], ["Ga", 0.3511, 0.1707, 0.6046], ["Ga", 0.4993, 0.5101, 0.6005], ["Ga", 0.663, 0.8508, 0.6], ["Ga", 0.5074, 0.988, 0.5976], ["Ga", 0.6732, 0.3373, 0.5989], ["Ga", 0.8269, 0.662, 0.602], ["Ga", 0.8314, 0.1703, 0.6043], ["N", 0.1685, 0.6701, 0.5879], ["N", 0.339, 0.9982, 0.5885], ["N", 0.1757, 0.1646, 0.5892], ["N", 0.3266, 0.4959, 0.5874], ["N", 0.4888, 0.8171, 0.5835], ["N", 0.5077, 0.3441, 0.5878], ["N", 0.6682, 0.6785, 0.5883], ["N", 0.8394, 0.0089, 0.5884], ["N", 0.6682, 0.1685, 0.5866], ["N", 0.8398, 0.5037, 0.5871], ["N", 0.9955, 0.8325, 0.5885], ["N", 0.0018, 0.3332, 0.589], ["Ga", 0.1673, 0.6675, 0.5459], ["Ga", 0.3335, 0.0001, 0.5463], ["Ga", 0.168, 0.1662, 0.5471], ["Ga", 0.3318, 0.4993, 0.5457], ["Ga", 0.4984, 0.8306, 0.5434], ["Ga", 0.5001, 0.3343, 0.546], ["Ga", 0.6673, 0.6688, 0.5461], ["Ga", 0.8354, 0.0022, 0.5464], ["Ga", 0.6682, 0.1675, 0.5452], ["Ga", 0.8351, 0.5013, 0.5455], ["Ga", 0.9988, 0.8337, 0.5465], ["Ga", 0.0004, 0.333, 0.5468], ["N", 0.0, 0.5, 0.5319], ["N", 0.1667, 0.8333, 0.5319], ["N", 0.0, 0.0, 0.5319], ["N", 0.1667, 0.3333, 0.5319], ["N", 0.3333, 0.6667, 0.5319], ["N", 0.3333, 0.1667, 0.5319], ["N", 0.5, 0.5, 0.5319], ["N", 0.6667, 0.8333, 0.5319], ["N", 0.5, 0.0, 0.5319], ["N", 0.6667, 0.3333, 0.5319], ["N", 0.8333, 0.6667, 0.5319], ["N", 0.8333, 0.1667, 0.5319], ["Ga", 0.0, 0.5, 0.4899], ["Ga", 0.1667, 0.8333, 0.4899], ["Ga", 0.0, 0.0, 0.4899], ["Ga", 0.1667, 0.3333, 0.4899], ["Ga", 0.3333, 0.6667, 0.4899], ["Ga", 0.3333, 0.1667, 0.4899], ["Ga", 0.5, 0.5, 0.4899], ["Ga", 0.6667, 0.8333, 0.4899], ["Ga", 0.5, 0.0, 0.4899], ["Ga", 0.6667, 0.3333, 0.4899], ["Ga", 0.8333, 0.6667, 0.4899], ["Ga", 0.8333, 0.1667, 0.4899], ["N", 0.1667, 0.6667, 0.4762], ["N", 0.3333, 1.0, 0.4762], ["N", 0.1667, 0.1667, 0.4762], ["N", 0.3333, 0.5, 0.4762], ["N", 0.5, 0.8333, 0.4762], ["N", 0.5, 0.3333, 0.4762], ["N", 0.6667, 0.6667, 0.4762], ["N", 0.8333, 1.0, 0.4762], ["N", 0.6667, 0.1667, 0.4762], ["N", 0.8333, 0.5, 0.4762], ["N", 0.0, 0.8333, 0.4762], ["N", 1.0, 0.3333, 0.4762], ["Ga", 0.1667, 0.6667, 0.4343], ["Ga", 0.3333, 1.0, 0.4343], ["Ga", 0.1667, 0.1667, 0.4343], ["Ga", 0.3333, 0.5, 0.4343], ["Ga", 0.5, 0.8333, 0.4343], ["Ga", 0.5, 0.3333, 0.4343], ["Ga", 0.6667, 0.6667, 0.4343], ["Ga", 0.8333, 1.0, 0.4343], ["Ga", 0.6667, 0.1667, 0.4343], ["Ga", 0.8333, 0.5, 0.4343], ["Ga", 0.0, 0.8333, 0.4343], ["Ga", 1.0, 0.3333, 0.4343], ["N", 0.0, 0.5, 0.4206], ["N", 0.1667, 0.8333, 0.4206], ["N", 0.0, 0.0, 0.4206], ["N", 0.1667, 0.3333, 0.4206], ["N", 0.3333, 0.6667, 0.4206], ["N", 0.3333, 0.1667, 0.4206], ["N", 0.5, 0.5, 0.4206], ["N", 0.6667, 0.8333, 0.4206], ["N", 0.5, 0.0, 0.4206], ["N", 0.6667, 0.3333, 0.4206], ["N", 0.8333, 0.6667, 0.4206], ["N", 0.8333, 0.1667, 0.4206], ["Ga", 0.0, 0.5, 0.3786], ["Ga", 0.1667, 0.8333, 0.3786], ["Ga", 0.0, 0.0, 0.3786], ["Ga", 0.1667, 0.3333, 0.3786], ["Ga", 0.3333, 0.6667, 0.3786], ["Ga", 0.3333, 0.1667, 0.3786], ["Ga", 0.5, 0.5, 0.3786], ["Ga", 0.6667, 0.8333, 0.3786], ["Ga", 0.5, 0.0, 0.3786], ["Ga", 0.6667, 0.3333, 0.3786], ["Ga", 0.8333, 0.6667, 0.3786], ["Ga", 0.8333, 0.1667, 0.3786], ["N", 0.1667, 0.6667, 0.3649], ["N", 0.3333, 1.0, 0.3649], ["N", 0.1667, 0.1667, 0.3649], ["N", 0.3333, 0.5, 0.3649], ["N", 0.5, 0.8333, 0.3649], ["N", 0.5, 0.3333, 0.3649], ["N", 0.6667, 0.6667, 0.3649], ["N", 0.8333, 1.0, 0.3649], ["N", 0.6667, 0.1667, 0.3649], ["N", 0.8333, 0.5, 0.3649], ["N", 0.0, 0.8333, 0.3649], ["N", 1.0, 0.3333, 0.3649], ["H", 0.3333, 1.0, 0.3431], ["H", 0.1667, 0.1667, 0.3431], ["H", 0.3333, 0.5, 0.3431], ["H", 0.5, 0.8333, 0.3431], ["H", 0.6667, 0.6667, 0.3431], ["H", 0.6667, 0.1667, 0.3431], ["H", 0.8333, 0.5, 0.3431], ["H", 0.0, 0.8333, 0.3431], ["H", 1.0, 0.3333, 0.3431], ["Ga", 0.9982, 0.5019, 0.9965], ["Ga", 0.1666, 0.8298, 0.0009], ["Ga", 0.9987, 0.9971, 0.9975], ["Ga", 0.1619, 0.3326, 0.9999], ["Ga", 0.3306, 0.6585, 0.0027], ["Ga", 0.3323, 0.168, 0.0072], ["Ga", 0.4993, 0.4976, 0.0024], ["Ga", 0.6595, 0.8331, 0.9993], ["Ga", 0.5038, 0.0032, 0.0], ["Ga", 0.6673, 0.3334, 0.9975], ["Ga", 0.8294, 0.6651, 0.9986], ["Ga", 0.8397, 0.1673, 0.9979], ["N", 0.1655, 0.6639, 0.0141], ["N", 0.3342, 0.0001, 0.0134], ["N", 0.1631, 0.1639, 0.014], ["N", 0.3318, 0.4945, 0.015], ["N", 0.4938, 0.8332, 0.0143], ["N", 0.502, 0.3311, 0.0149], ["N", 0.6648, 0.6681, 0.0138], ["N", 0.8329, 0.9984, 0.0129], ["N", 0.6704, 0.1675, 0.0122], ["N", 0.8311, 0.4998, 0.0129], ["N", 0.9999, 0.8314, 0.0125], ["N", 0.9973, 0.3365, 0.0133], ["Ga", 0.1653, 0.665, 0.0556], ["Ga", 0.3337, 0.9984, 0.0563], ["Ga", 0.1639, 0.1662, 0.0562], ["Ga", 0.3328, 0.4989, 0.0564], ["Ga", 0.4998, 0.8335, 0.0559], ["Ga", 0.5025, 0.3345, 0.0567], ["Ga", 0.6676, 0.6679, 0.0555], ["Ga", 0.8332, 0.0002, 0.0548], ["Ga", 0.6684, 0.1677, 0.0547], ["Ga", 0.8337, 0.5002, 0.0546], ["Ga", 0.9992, 0.833, 0.0549], ["Ga", 0.9987, 0.3343, 0.0549], ["N", 0.0, 0.5, 0.0694], ["N", 0.1667, 0.8333, 0.0694], ["N", 0.0, 0.0, 0.0694], ["N", 0.1667, 0.3333, 0.0694], ["N", 0.3333, 0.6667, 0.0694], ["N", 0.3333, 0.1667, 0.0694], ["N", 0.5, 0.5, 0.0694], ["N", 0.6667, 0.8333, 0.0694], ["N", 0.5, 0.0, 0.0694], ["N", 0.6667, 0.3333, 0.0694], ["N", 0.8333, 0.6667, 0.0694], ["N", 0.8333, 0.1667, 0.0694], ["Ga", 0.0, 0.5, 0.1113], ["Ga", 0.1667, 0.8333, 0.1113], ["Ga", 0.0, 0.0, 0.1113], ["Ga", 0.1667, 0.3333, 0.1113], ["Ga", 0.3333, 0.6667, 0.1113], ["Ga", 0.3333, 0.1667, 0.1113], ["Ga", 0.5, 0.5, 0.1113], ["Ga", 0.6667, 0.8333, 0.1113], ["Ga", 0.5, 0.0, 0.1113], ["Ga", 0.6667, 0.3333, 0.1113], ["Ga", 0.8333, 0.6667, 0.1113], ["Ga", 0.8333, 0.1667, 0.1113], ["N", 0.1667, 0.6667, 0.125], ["N", 0.3333, 1.0, 0.125], ["N", 0.1667, 0.1667, 0.125], ["N", 0.3333, 0.5, 0.125], ["N", 0.5, 0.8333, 0.125], ["N", 0.5, 0.3333, 0.125], ["N", 0.6667, 0.6667, 0.125], ["N", 0.8333, 1.0, 0.125], ["N", 0.6667, 0.1667, 0.125], ["N", 0.8333, 0.5, 0.125], ["N", 0.0, 0.8333, 0.125], ["N", 1.0, 0.3333, 0.125], ["Ga", 0.1667, 0.6667, 0.167], ["Ga", 0.3333, 1.0, 0.167], ["Ga", 0.1667, 0.1667, 0.167], ["Ga", 0.3333, 0.5, 0.167], ["Ga", 0.5, 0.8333, 0.167], ["Ga", 0.5, 0.3333, 0.167], ["Ga", 0.6667, 0.6667, 0.167], ["Ga", 0.8333, 1.0, 0.167], ["Ga", 0.6667, 0.1667, 0.167], ["Ga", 0.8333, 0.5, 0.167], ["Ga", 0.0, 0.8333, 0.167], ["Ga", 1.0, 0.3333, 0.167], ["N", 0.0, 0.5, 0.1807], ["N", 0.1667, 0.8333, 0.1807], ["N", 0.0, 0.0, 0.1807], ["N", 0.1667, 0.3333, 0.1807], ["N", 0.3333, 0.6667, 0.1807], ["N", 0.3333, 0.1667, 0.1807], ["N", 0.5, 0.5, 0.1807], ["N", 0.6667, 0.8333, 0.1807], ["N", 0.5, 0.0, 0.1807], ["N", 0.6667, 0.3333, 0.1807], ["N", 0.8333, 0.6667, 0.1807], ["N", 0.8333, 0.1667, 0.1807], ["Ga", 0.0, 0.5, 0.2226], ["Ga", 0.1667, 0.8333, 0.2226], ["Ga", 0.0, 0.0, 0.2226], ["Ga", 0.1667, 0.3333, 0.2226], ["Ga", 0.3333, 0.6667, 0.2226], ["Ga", 0.3333, 0.1667, 0.2226], ["Ga", 0.5, 0.5, 0.2226], ["Ga", 0.6667, 0.8333, 0.2226], ["Ga", 0.5, 0.0, 0.2226], ["Ga", 0.6667, 0.3333, 0.2226], ["Ga", 0.8333, 0.6667, 0.2226], ["Ga", 0.8333, 0.1667, 0.2226], ["N", 0.1667, 0.6667, 0.2363], ["N", 0.3333, 1.0, 0.2363], ["N", 0.1667, 0.1667, 0.2363], ["N", 0.3333, 0.5, 0.2363], ["N", 0.5, 0.8333, 0.2363], ["N", 0.5, 0.3333, 0.2363], ["N", 0.6667, 0.6667, 0.2363], ["N", 0.8333, 1.0, 0.2363], ["N", 0.6667, 0.1667, 0.2363], ["N", 0.8333, 0.5, 0.2363], ["N", 0.0, 0.8333, 0.2363], ["N", 1.0, 0.3333, 0.2363], ["H", 0.3333, 1.0, 0.2582], ["H", 0.1667, 0.1667, 0.2582], ["H", 0.3333, 0.5, 0.2582], ["H", 0.5, 0.8333, 0.2582], ["H", 0.6667, 0.6667, 0.2582], ["H", 0.6667, 0.1667, 0.2582], ["H", 0.8333, 0.5, 0.2582], ["H", 0.0, 0.8333, 0.2582], ["H", 1.0, 0.3333, 0.2582], ["Nb", 0.4624, 0.3471, 0.7269], ["O", 0.8457, 0.2118, 0.6445], ["O", 0.9647, 0.9911, 0.783], ["O", 0.1376, 0.8263, 0.6408], ["O", 0.5209, 0.3409, 0.8655], ["Nb", 0.71, 0.1448, 0.7217], ["Y", 0.683, 0.1682, 0.9349], ["O", 0.0028, 0.539, 0.9585], ["O", 0.8046, 0.4959, 0.8472], ["O", 0.2888, 0.0979, 0.851], ["N", 0.1484, 0.3216, 0.9607], ["O", 0.9258, 0.3397, 0.8068], ["Y", 0.7768, 0.8443, 0.9331], ["O", 0.0408, 0.6768, 0.8786], ["O", 0.6672, 0.8748, 0.8036], ["Y", 0.8265, 0.9461, 0.8666], ["Y", 0.8842, 0.0809, 0.6724], ["O", 0.6268, 0.7224, 0.7518], ["O", 0.2021, 0.2442, 0.9105], ["O", 0.389, 0.9093, 0.6811], ["O", 0.6264, 0.8356, 0.9612], ["O", 0.3718, 0.4291, 0.7468], ["Y", 0.4574, 0.126, 0.7738], ["Y", 0.8573, 0.1219, 0.7805], ["N", 0.1264, 0.2419, 0.8322], ["Y", 0.1852, 0.7046, 0.6686], ["O", 0.33, 0.6571, 0.6447], ["O", 0.645, 0.2511, 0.6964], ["O", 0.8509, 0.1687, 0.9577], ["N", 0.188, 0.8865, 0.752], ["O", 0.7702, 0.8352, 0.685], ["Nb", 0.0363, 0.1637, 0.937], ["Y", 0.5018, 0.1376, 0.85], ["Y", 0.5836, 0.4251, 0.6599], ["O", 0.4543, 0.977, 0.811], ["Nb", 0.8911, 0.7039, 0.863], ["O", 0.6416, 0.8362, 0.8934], ["Y", 0.2219, 0.6337, 0.8724], ["N", 0.0087, 0.4044, 0.8716], ["N", 0.8994, 0.2874, 0.7069], ["Nb", 0.598, 0.4645, 0.8324], ["N", 0.6082, 0.9567, 0.6299], ["Nb", 0.3165, 0.9499, 0.7173], ["N", 0.9976, 0.0013, 0.9569], ["N", 0.9414, 0.8433, 0.8365], ["Nb", 0.9781, 0.2799, 0.8397], ["N", 0.3082, 0.777, 0.9102], ["O", 0.7123, 0.1984, 0.7641], ["Nb", 0.5362, 0.6518, 0.8798], ["Nb", 0.0699, 0.3083, 0.7216], ["Nb", 0.4749, 0.811, 0.811], ["N", 0.0019, 0.0071, 0.6453], ["Nb", 0.0325, 0.7104, 0.7338], ["O", 0.7149, 0.5594, 0.799], ["Y", 0.2685, 0.3643, 0.7891], ["O", 0.4986, 0.0034, 0.9586], ["O", 0.0751, 0.1518, 0.7047], ["N", 0.6483, 0.3279, 0.9569], ["O", 0.0351, 0.5266, 0.6413], ["N", 0.692, 0.2227, 0.8853], ["Nb", 0.8321, 0.4035, 0.8799], ["O", 0.9054, 0.7843, 0.7387], ["Y", 0.8706, 0.4027, 0.6688], ["Y", 0.2208, 0.1364, 0.6681], ["Y", 0.9491, 0.8018, 0.6645], ["O", 0.8118, 0.0549, 0.7372], ["Y", 0.0092, 0.6884, 0.9312], ["O", 0.3296, 0.5156, 0.8862], ["Y", 0.5415, 0.8143, 0.6658], ["O", 0.3299, 0.6418, 0.9621], ["O", 0.6617, 0.0176, 0.6903], ["N", 0.3484, 0.1497, 0.7253], ["Y", 0.7853, 0.7761, 0.7849], ["O", 0.2284, 0.7291, 0.7193], ["N", 0.0749, 0.2868, 0.7611], ["O", 0.7935, 0.6222, 0.6416], ["O", 0.977, 0.6318, 0.6948], ["O", 0.2708, 0.1649, 0.7835], ["N", 0.408, 0.183, 0.6436], ["O", 0.4908, 0.0091, 0.7371], ["O", 0.1949, 0.8284, 0.9608], ["Y", 0.2972, 0.291, 0.8678], ["N", 0.1851, 0.3282, 0.6447], ["Y", 0.3621, 0.6397, 0.7371], ["O", 0.8884, 0.8011, 0.8958], ["Nb", 0.667, 0.6972, 0.7142], ["O", 0.6965, 0.3359, 0.6387], ["N", 0.8056, 0.663, 0.9575], ["Y", 0.098, 0.0316, 0.7433], ["O", 0.8091, 0.5059, 0.9106], ["O", 0.8224, 0.1019, 0.8397], ["N", 0.4865, 0.5354, 0.6407], ["O", 0.643, 0.5141, 0.7072], ["O", 0.3833, 0.3584, 0.6877], ["Nb", 0.661, 0.4966, 0.9406], ["Y", 0.3314, 0.4631, 0.9346], ["O", 0.3635, 0.6607, 0.7856], ["Y", 0.7806, 0.4066, 0.7836], ["N", 0.4946, 0.658, 0.7006], ["Nb", 0.3528, 0.8129, 0.9469], ["O", 0.9601, 0.5657, 0.7591], ["O", 0.4214, 0.4408, 0.8258], ["N", 0.429, 0.7368, 0.8475], ["O", 0.4921, 0.4676, 0.9635], ["N", 0.672, 0.645, 0.8544], ["N", 0.5715, 0.5671, 0.9118], ["O", 0.2085, 0.4793, 0.7046], ["Nb", 0.3255, 0.4764, 0.6635], ["O", 0.8918, 0.0644, 0.9061], ["Y", 0.1294, 0.0382, 0.8178], ["Y", 0.5676, 0.1144, 0.6567], ["O", 0.5863, 0.282, 0.8139], ["O", 0.1431, 0.9281, 0.6967], ["O", 0.5802, 0.345, 0.7563]]}, "definitions": "The barrier for holes is the channel's valence edge less the insulator's, and that for electrons is the insulator's conduction edge less the channel's. By our own rule, the glass's valence edge passes over one filled level for every 20 anions, which in oxides usually puts it 0.2 to 0.7 eV under the highest, and with nitrogen can put it further. Its conduction edge passes over up to as many empty levels that are spread over fewer than ten atoms.", "run_times": ["r²SCAN and HSE06 on the channel's crystal (4 atoms): 11 s on 16 vCPUs (Intel Xeon).", "melt, quench and vibrations of the glass with PET-MAD, 6 runs (106 atoms): 1,191 to 1,724 s each on 4 vCPUs (Intel Xeon).", "r²SCAN relaxation of the glass in the DFT code, 6 runs (106 atoms): 295 to 851 s each on 16 vCPUs (AMD EPYC, Intel Xeon).", "levels of the glass in the DFT code, once with HSE06 and twice with dielectric-dependent PBE0, 6 runs (106 atoms): 258 to 482 s each on 16 vCPUs (AMD EPYC, Intel Xeon).", "melt and quench of the insulator on the channel with PET-MAD, 10 runs (282 atoms): 883 to 2,421 s each on 16 vCPUs (AMD EPYC, Intel Xeon).", "r²SCAN relaxation of the stack in the DFT code, 10 runs (372 atoms): 315 to 1,817 s each on 16 vCPUs (AMD EPYC, Intel Xeon)."]}